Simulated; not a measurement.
{"formula": "Tb2S3", "space_group": "Pnma", "property": "lattice thermal conductivity", "of": {"temperature_K": 600}, "method": {"name": "the phonons' Boltzmann equation with three-phonon, four-phonon and isotope scattering, and wave-like tunnelling between branches, on forces from r²SCAN", "program": "Our DFT code, phono3py 4.13 and FourPhonon 1.3, with our own scripts for the force constants", "known_error": "In our test of r²SCAN near 300 K on 7 crystals with such strongly damped phonons, it was typically a factor of 1.4 from the measured value, and mostly too low."}, "notes": ["The conductivity is a mean over directions, for the perfect lattice as it is at 0 K, whether or not that survives to this temperature.", "The force constants were fitted to the forces in 70 randomly displaced supercells, with Born charges found by perturbation theory in our DFT code with r²SCAN.", "The strongest bonds set the cubic forces' share, which says little of a loosely held atom.", "The carriers' medians are weighted by the heat that each mode carries, and that of the free path needn't be the product of the other two. These medians follow whichever modes still carry the heat, so more scattering can raise them.", "The carriers' speed along a direction is only its part that way, and the figures that name no direction are of the mean.", "Branches are counted from the lowest at each wavevector.", "The phonons' mesh has 315 wavevectors, and a listed mode's share of the heat is that of all its equivalent wavevectors together. The modes nearest Γ also stand for the longer waves that the mesh misses, so their shares, and those of the lowest frequencies, depend on the mesh.", "Tunnelling between branches is in the conductivity, and is left out of the shares of the heat and of the medians.", "The 4f levels of Tb, which scatter phonons and hold heat in a real crystal, are left out.", "An element's sites are numbered in the order in which the structure lists them.", "Wavevectors q are in the reciprocal axes of the conventional cell.", "Our tests of these vibrations against measurement had no crystal with a partly filled 4f shell in the core.", "The remaining notes are on the crystal's structure and ground state.", "Tb is calculated as trivalent, with its 4f electrons held in the core, so their moment and levels are left out. Its PAW file is pslibrary's, regenerated with an added f projector that was set by agreement with VASP."], "caution": "Some of these results are doubtful; see the notes after them.", "structure": {"cell": {"a": 7.329, "b": 3.901, "c": 15.232}, "sites": [["Tb", "4c", 0.1406, 0.25, 0.2046], ["Tb", "4c", 0.2659, 0.25, 0.9572], ["S", "4c", 0.0102, 0.25, 0.3924], ["S", "4c", 0.1508, 0.25, 0.7815], ["S", "4c", 0.3763, 0.25, 0.5677]], "relaxed_in": "r²SCAN", "starting_structure": "a calculated one from the Materials Project"}, "values": {"conductivity_W_per_m_K": 1.4, "conductivity_by_axis_W_per_m_K": {"a": 1.1, "b": 2.0, "c": 0.98}, "isotopically_pure_conductivity_W_per_m_K": 1.4, "conductivity_in_100_nm_grains_W_per_m_K": 1.2, "conductivity_by_axis_within_one_100_nm_grain_W_per_m_K": {"a": 0.99, "b": 1.7, "c": 0.86}, "frequency_below_which_heat_is_carried_in_100_nm_grains_cm-1": {"50%": 58, "90%": 136}, "percent_of_heat_by_the_lowest_three_branches_in_100_nm_grains": 42, "lattice_thermal_diffusivity_mm2_per_s": 0.73, "isochoric_heat_capacity_MJ_per_m3_K": 1.86, "heat_carriers": {"median_free_path_nm": 10, "median_speed_km_per_s": 2.3, "median_lifetime_ps": 3.8, "percent_of_heat_capacity_that_carries_half_the_heat": 1.0}, "heat_carriers_along_the_best_direction": {"median_speed_km_per_s": 1.7, "median_lifetime_ps": 3.3, "percent_of_heat_capacity_that_carries_half_the_heat": 1.2}, "heat_carriers_along_the_worst_direction": {"median_speed_km_per_s": 1.8, "median_lifetime_ps": 5.9, "percent_of_heat_capacity_that_carries_half_the_heat": 0.26}, "frequency_below_which_heat_is_carried_cm-1": {"50%": 51, "90%": 130}, "percent_of_heat_by_frequency_cm-1": {"0 to 25": 16, "25 to 50": 34, "50 to 75": 19, "75 to 100": 12, "100 to 125": 9, "125 to 150": 5, "150 to 175": 0, "175 to 200": 1, "200 to 225": 1, "over 225": 4}, "percent_of_heat_by_branch": {"1": 16, "2": 18, "3": 14, "4": 5, "5": 8, "6": 1, "7 to 60": 37}, "modes_that_carry_the_most_heat": [{"branch": 3, "at": "q = (0, 1/15, 0)", "equivalent_wavevectors": 2, "frequency_cm-1": 29, "speed_km_per_s": 5.0, "lifetime_ps": 23, "percent_of_heat": 4.8}, {"branch": 2, "at": "q = (1/7, 1/15, 1/3)", "equivalent_wavevectors": 8, "frequency_cm-1": 31, "speed_km_per_s": 2.6, "lifetime_ps": 11, "percent_of_heat": 2.5}, {"branch": 3, "at": "q = (1/7, 1/15, 0)", "equivalent_wavevectors": 4, "frequency_cm-1": 41, "speed_km_per_s": 4.5, "lifetime_ps": 6.6, "percent_of_heat": 2.3}, {"branch": 5, "at": "q = (1/7, 0, 1/3)", "equivalent_wavevectors": 4, "frequency_cm-1": 45, "speed_km_per_s": 4.2, "lifetime_ps": 7.0, "percent_of_heat": 2.3}, {"branch": 5, "at": "q = (1/7, 1/15, 1/3)", "equivalent_wavevectors": 8, "frequency_cm-1": 52, "speed_km_per_s": 4.1, "lifetime_ps": 3.8, "percent_of_heat": 2.0}, {"branch": 5, "at": "q = (0, 1/15, 1/3)", "equivalent_wavevectors": 4, "frequency_cm-1": 44, "speed_km_per_s": 3.7, "lifetime_ps": 6.9, "percent_of_heat": 1.8}, {"branch": 3, "at": "q = (1/7, 0, 0)", "equivalent_wavevectors": 2, "frequency_cm-1": 28, "speed_km_per_s": 4.0, "lifetime_ps": 10, "percent_of_heat": 1.8}, {"branch": 2, "at": "q = (0, 1/15, 0)", "equivalent_wavevectors": 2, "frequency_cm-1": 16, "speed_km_per_s": 2.8, "lifetime_ps": 27, "percent_of_heat": 1.7}], "heat_capacity_weighted_anharmonic_linewidth_percent_of_frequency": 4.7, "cubic_forces_at_classical_thermal_displacements_percent_of_harmonic": 22, "four_phonon_percent_of_heat_carrying_phonons_scattering": 12, "tunnelling_percent_of_conductivity": 20}, "ground_state": {"method": "r²SCAN", "program": "our DFT code", "energy_above_hull_meV_per_atom": 5, "magnetic_order_without_4f_moments": "none"}, "notes_on_the_results": {"notes": ["The conductivity would be 11% higher without four-phonon scattering, and 1% lower in the relaxation-time approximation.", "Our own correction for the longest sound waves, which phono3py's mesh samples poorly, gives 10% of the conductivity.", "The grains' walls are taken to scatter every phonon. The conductivity in grains includes 0.28 W/(m K) of tunnelling, which was calculated again with the walls' scattering added to the modes' widths. The values by axis within one grain include tunnelling.", "Tunnelling isn't calculated again for the mean values without four-phonon scattering and with one isotope of each element, but is held at 0.28 W/(m K).", "By the fitted force constants, the lowest optical mode at Γ is 44 cm⁻¹, moving the atoms mostly along a, with 90% of its kinetic energy on Tb (81% on Tb1) and 10% on S; and the lowest mode of the waves that double the cell, at q = (0, 0, 1/2), is 28 cm⁻¹, moving the atoms mostly along b, with 78% of its kinetic energy on Tb (40% on Tb2 and 38% on Tb1) and 22% on S. Under 40 cm⁻¹ the fit can be off by tens of cm⁻¹, and can hide a weak instability. A mode can be low because its atoms are heavy, so these shares needn't show which atom is held most loosely.", "At 600 K its phonons are strongly damped. Heat then also shifts their frequencies, which is left out, and can change the value by a third or more.", "A separate calculation of its harmonic spectrum, by frozen waves, found no imaginary mode at its own wavevectors.", "The remaining notes are on the crystal's structure and ground state.", "The crystal lies 5 meV per atom above another structure of this formula, one from the Materials Project in space group Pnma too but with its atoms arranged differently.", "At its size, the gap in r²SCAN is typically 20 to 40% too narrow, by our tests, and can be under half the real one."]}, "run_times": {"this_property": ["Drawing of randomly displaced supercells: 2 s on 4 vCPUs (AMD EPYC).", "Our DFT code, r²SCAN single point, 74 runs: from 8 s (60 atoms, 4 k-points) to 60 s (100 atoms, 12 k-points) on 16 vCPUs (AMD EPYC), summing to 27 min.", "Our DFT code, r²SCAN DFPT permittivity and Born charges with their ground state (20 atoms, 48 k-points, 384-point k-mesh for the field's response in a reduced basis): 3.8 min on 16 vCPUs (AMD EPYC).", "phono3py and FourPhonon, phonon Boltzmann transport with three-phonon scattering and randomly sampled four-phonon processes, after a fit of force constants to given forces (20 atoms, 315 three-phonon q-points): 4.6 min on 16 vCPUs (AMD EPYC).", "Together these used 9.3 vCPU-hours."]}}